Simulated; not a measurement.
{"step": "Sc(Me-amd)Cp2* → Sc(Me-amd)(Cp)* + (Cp)*", "covered_by": "Me-amd*, 4 in the cell, or 2.0 a nm²", "abbreviations": {"Me-amd": "N,N'-dimethylacetamidinate, C4H9N2", "Cp": "cyclopentadienyl, C5H5"}, "face": "Al₃Sc(111)", "about": "Part of a network of reactions for the thermal atomic layer deposition of Al3Sc on itself. The slab was cut from the crystal at rev-vdW-DF2's lattice (a = 4.094 Å), and is 7.3 Å thick, with its lowest 50% of atoms held and Al and Sc outermost. In rev-vdW-DF2 it had the lowest surface energy of 9 endings of 5 low-index faces that aren't polar, each in its smallest cell, at chemical potentials midway between those of the film's equilibria with its two neighbouring solids. In rev-vdW-DF2's tests of this slab with Cl, CO and an adatom, a finer k-mesh than the energies' moved an energy of adsorption by up to 0.03 eV (2.3%), a wider cell (where the site was the same) by 0.04 eV (2.8%), and more held layers by 0.11 eV (7.6%), where the percentages are of those energies' mean size.", "method": "Plane-wave PAW DFT in our DFT code. rev-vdW-DF2 made the structures and vibrations, from starts that learned potentials proposed, and r²SCAN+rVV10, optB88-vdW and RPBE are single points on those structures. optB88-vdW is close kin to rev-vdW-DF2, so their agreement shows little. RPBE has no dispersion, so it binds large fragments too weakly, to the slab and to each other. A star marks what is adsorbed. Energies are electronic, with no zero-point energy unless they say so. PET-MAD ran with D3 dispersion. The slab is Al84Sc28, with its lowest 56 atoms held, in a cell of 2.03 nm² by 30 Å, with a dipole correction. Its k-mesh is 2×2 shifted for structures and 2×2 shifted for energies, which are extrapolated from a Gaussian smearing of 0.2 eV. Each energy had a search for lower electronic states. rev-vdW-DF2's also tested for a magnet, and the other methods have spin only where it found one. In a bond or a structure the slab's atoms are marked (s) and the layer's (l), and z is from the slab's highest atom under the layer alone. Atoms count as bonded within 1.22 times the sum of their covalent radii plus 0.1 Å, and hollows of different stacking aren't told apart. Wavenumbers are with the slab held still, so by the reduced mass the stretch of a bond to one of its atoms is too low, by up to about half where that atom is much the lighter. The layer is held still too, so the stretch of a heavy atom's bond to one of its light atoms can be several times too low. The layer's copies are spectators, and whatever the equation names is added to them. Every structure has that same count, which stay whole on the slab but are arranged anew, and its energy is taken against the layer alone, as its own search arranged it, which needn't be the lowest way. What is added can squeeze the spectators into the rest of a small cell, which can cost more than on a wide face at this coverage. Only a metal atom that is added, bare or in a complex, may bond to spectators, and not if one of its ligands is their like. Any other bond to one counts as another species, and so as another step. Whether such a layer would form, or last at a process's temperature, isn't tested here. Each reactant and product is at its lowest found, in a cell of its own with the whole layer. But Sc(Me-amd)Cp2* was sought by landing the free molecule, so a lower form may lie behind a barrier. A path may pass through such a form, and the values still count from the given one.", "the_layer_alone_in_rev-vdW-DF2": {"copies_by_their_bonds": {"C to 1 Al and 1 Sc; N to 1 Al and 1 Sc (×2)": 3, "N to 1 Al; N to 1 Sc": 1}}, "search": "The learned potential PET-MAD began 64 scans, tried tops in 144 further arrangements of the spectators, and refined the lowest. DFT tried 2 of its lowest paths, and a lower one may exist. Moves between sites, of the spectators too, are taken to be faster than the step.", "known_errors": ["Against 15 barriers of small molecules on Ru, Rh, Ir and NiAl, derived from measurements (three are those of functionals that match molecular beams, one of them RPBE), the mean absolute error was 0.41 eV (46% of the mean size) in rev-vdW-DF2, 0.50 (55%) in r²SCAN+rVV10, 0.35 (39%) in optB88-vdW and 0.16 (18%) in RPBE. On average rev-vdW-DF2 put the 7 from the gas 0.56 eV (77%) too low, the 5 splittings on the surface 0.29 eV (31%) too low and the 3 recombinations 0.28 eV (22%) too high. In rev-vdW-DF2, 29 differences between them of over 0.2 eV (0.87 on average) were 58% off, and 86% had the right sign. So rev-vdW-DF2 missed our pass mark (0.2 eV and 25%, with differences under 50% off and 85% right in sign). RPBE met it. Trends between faces are barely tested. No measured case had a halogen, a precursor or a large ligand, or was on Mo or a silicide.", "In all 26 whole reactions that were checked against tabulated enthalpies (of metal halides, carbonyls and RuO₄), all four methods put the way from the gaseous precursor to the film too far uphill, by a mean 1.6 to 1.9 eV a molecule (47% to 57% of the mean size). Their spread doesn't show this error, and how it's shared among the steps is unknown.", "That check is of clean faces. Among spectators only two values were checked, water's binding among O on Ru and CO's barrier to burning among O on Rh (with 0.44 of a layer, against the measured 0.5), and the mean absolute error was 0.18 eV (20% of the mean size) in rev-vdW-DF2, 0.33 (37%) in r²SCAN+rVV10, 0.18 (21%) in optB88-vdW and 0.27 (30%) in RPBE. These are too few for a pass.", "A lower arrangement may exist. A fragment that is no step's reactant has seldom had such a start.", "Of 161 random states and tops on covered faces, a search twice as long from another seed found one lower by over 0.1 eV for 29 (18%), by 1.12 eV at most, and only a higher one for 25. It found one for 1 of the 2 that had none.", "In 14 random cases with no spin in the narrower cells, VASP's r²SCAN+rVV10 gave the saddles' heights over their two ends within 0.008 eV of this program's on average (1.0% of their mean size), and 0.04 eV at worst."], "outcome": "On the lowest proposed path DFT couldn't converge this step's saddle, so the barrier is only an estimate, which may be too high or too low. The top is no stationary point: DFT relaxed it with its reacting coordinates held where PET-MAD's path was highest, and with springs on any other bond within the adsorbate that was about to part. Its distances from the slab were held too, as a first relaxation slid away from that point or was otherwise unsound. ", "in_rev-vdW-DF2": {"apart": {"Sc(Me-amd)Cp2*": "C to 1 Sc (×5)"}, "at_the_top": {"bonds_to_the_slab_Å": {"C27–Sc(s)": [2.58], "C29–Sc(s)": [2.6], "C31–Sc(s)": [2.61], "C33–Sc(s)": [2.59], "C35–Sc(s)": [2.56]}, "own_bonds_Å": {"Sc1–N6": 2.13, "C2–N6": 1.45, "Sc1–C7": 2.51, "N6–C7": 1.34, "C7–C8": 1.5, "Sc1–N12": 2.12, "C7–N12": 1.35, "N12–C13": 1.45, "Sc1–C17": 2.46, "Sc1–C19": 2.48, "C17–C19": 1.42, "Sc1–C21": 2.48, "C19–C21": 1.42, "Sc1–C23": 2.46, "C21–C23": 1.42, "Sc1–C25": 2.46, "C17–C25": 1.42, "C23–C25": 1.42, "C27–C29": 1.42, "C29–C31": 1.42, "C31–C33": 1.42, "C27–C35": 1.42, "C33–C35": 1.43}, "bader_charge_e": -0.4, "bader_charges_e": {"Sc1": 1.58, "C2": 0.36, "N6": -1.23, "C7": 0.95, "C8": 0.01, "N12": -1.22, "C13": 0.37, "C17": -0.18, "C19": -0.16, "C21": -0.17, "C23": -0.17, "C25": -0.18, "C27": -0.17, "C29": -0.15, "C31": -0.15, "C33": -0.18, "C35": -0.19}, "work_function_eV": {"the_layer_alone": 3.23, "with_it": 2.45}, "moment_of_the_cell_μB": 0.73, "to_the_nearest_spectators_Å": ["H32–H(l) 2.17", "H32–H(l) 2.17", "C23–H(l) 2.63"]}}, "notes": ["On the clean face's lowest proposed path DFT found no saddle, as it only falls towards the products, so there is no top to compare.", "In RPBE the reactant lies above the free molecule at this structure, so barriers and rates from that state mean little there."], "run_times": ["a search for a fragment's layers with the learned potential PET-MAD (247 atoms): 7,625 s on 16 vCPUs (AMD EPYC).", "anneals by molecular dynamics, and relaxations with a learned potential, and not DFT (172 atoms): 114 s on one shared H100.", "relaxations with a learned potential, and not DFT (172 atoms): 2 s on one shared H100.", "rev-vdW-DF2 relaxation of a slab in our DFT code, 5 runs (172 atoms): 364 to 449 s each on 16 vCPUs (AMD EPYC).", "rev-vdW-DF2 single point on a slab in our DFT code, with a search for lower electronic states, 4 runs (172 to 208 atoms): 64 to 1,127 s each on 16 vCPUs (AMD EPYC, Intel Xeon).", "a search for a fragment's poses with the learned potential PET-MAD (148 atoms): 2,035 s on 16 vCPUs (AMD EPYC).", "a search for a step's saddles with the learned potential PET-MAD, 2 runs (148 to 208 atoms): 4,491 to 14,469 s each on 16 vCPUs (AMD EPYC, Intel Xeon).", "a search for a fragment's poses among spectators with the learned potential PET-MAD (208 atoms): 1,309 s on 16 vCPUs (Intel Xeon).", "rev-vdW-DF2 search for a saddle and its ends in our DFT code, with the learned potential PET-MAD choosing the steps (208 atoms): 10,450 s on 16 vCPUs (Intel Xeon).", "r²SCAN+rVV10 single point on a slab in our DFT code, with a search for lower electronic states, 2 runs (172 to 208 atoms): 457 to 1,423 s each on 16 vCPUs (Intel Xeon).", "optB88-vdW single point on a slab in our DFT code, with a search for lower electronic states, 2 runs (172 to 208 atoms): 78 to 398 s each on 16 vCPUs (AMD EPYC, Intel Xeon).", "RPBE single point on a slab in our DFT code, with a search for lower electronic states, 2 runs (172 to 208 atoms): 41 to 348 s each on 16 vCPUs (AMD EPYC, Intel Xeon).", "rev-vdW-DF2 relaxation of a held top in our DFT code, with the learned potential PET-MAD choosing the steps (208 atoms): 644 s on 16 vCPUs (Intel Xeon).", "rev-vdW-DF2 force constants of an adsorbate by finite differences in our DFT code, 6 runs (208 atoms): 1,873 to 6,983 s each on 16 vCPUs (AMD EPYC, Intel Xeon)."]}